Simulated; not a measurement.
{"material": "amorphous SiO₂/largely crystalline HfO₂ with an oxide layer of 75% Sn and 25% Tm", "family": "dipole layers between amorphous silica and largely crystalline hafnia", "design": {"dopant": "Sn", "codopant": "Tm", "share": 25}, "added_cations_1e14_per_cm2": {"Sn": 5.44, "Tm": 1.81}, "method": "Learned potentials made this structure. NEP89 quenched the two films, and PET-MAD relaxed them, and then, with every mass set to 25 u, melted the middle of the stack at 5000 K, held it at 3200 K for 4.5 ps, cooled it to 1400 K in 9 ps and then to 100 K, and relaxed it. r²SCAN in our DFT code at 500 eV (PAW, Γ point, dipole correction) then relaxed it for up to 12 steps, towards 0.12 eV/Å. Atoms tagged 0 stayed where the potentials put them, and those tagged 2 moved as one body. The undoped stacks' and crystalline oxides' values were calculated beforehand in our DFT code, with the same PAW files. A threshold shift is the vacuum step of a blank, which is the same stack with a layer of HfO₂, less this stack's. The learned potential is poor for open 4f shells, so it melted Lu in place of Tm, and only the DFT relaxation tells the two apart. There Tm is trivalent, with its 4f electrons held in the core, so their levels are left out of the gap.", "check_against_measurements": "This method missed its check: for six elements, differences between mean shifts were 0.32 V off, where 0.25 was allowed and predicting no change gives 0.44. That supports a large change's direction, and not its size. The other quantities are unchecked. No measured shift was compared for Sn. No measured shift was compared for Tm.", "limits": "There is no silicon channel, gate metal or fixed charge, and the layer was put at the interface by hand. The potentials have no explicit long-range electrostatics. PET-MAD's energies favour large dipoles more than r²SCAN's do, so it probably exaggerates differences between layers. The slab's free faces can set its gap. The melt's height is fixed by an assumed volume for each oxide, which the added thickness mostly repeats.", "note": "This is one small glass. Its step scatters from glass to glass by 0.6 to 1.2 V, depending on the layer, so only the mean of many is a prediction. A state's shares are as our DFT code divides it among the atoms, and another division would give other shares.", "caution": "Some of these results are doubtful; see the notes after them.", "zero_of_the_shifts": "The blank only adds HfO₂ to HfO₂, which should shift nothing, yet its vacuum step lies 0.26 ± 0.05 V from that of the stack with no layer, for an unknown cause. So the zero of these shifts is unsure by about that much, and those from the blank were mostly more negative than the measured ones. This layer's mean shift is negative from the blank and positive from the stack with no layer, so the calculation doesn't show which way it moves a threshold.", "threshold_shift_of_all_cells_V": {"mean": -0.07, "standard_error": 0.075, "cells": 117, "mean_from_the_stack_with_no_layer": 0.19}, "r2SCAN": {"vacuum_step_hafnia_less_silica_eV": -0.101, "slab_gap_eV": 1.714, "highest_filled_state_shares": {"Si": 0.0, "O": 0.95, "Hf": 0.05, "Sn": 0.0, "Tm": 0.0}, "lowest_empty_state_shares": {"Si": 0.04, "O": 0.55, "Hf": 0.01, "Sn": 0.39, "Tm": 0.0}, "threshold_shift_V": -1.921, "largest_force_left_eV_per_angstrom": 0.45, "dopants": {"Sn": {"effective_coordination_number": 5.0, "oxygen_bond_angstrom": 2.034, "share_of_its_oxygens_on_Si": 0.39, "share_of_its_oxygens_on_Hf": 0.64}, "Tm": {"effective_coordination_number": 5.39, "oxygen_bond_angstrom": 2.205, "share_of_its_oxygens_on_Si": 0.18, "share_of_its_oxygens_on_Hf": 0.82}}, "Si_O_Si_bridges": 41, "oxygens_on_one_Si": 14, "O_O_bonds": 0}, "structure_from_the_learned_potentials": {"cell_angstrom": [10.5, 10.5, 30.0], "elements": "Si O Si O Si O Si Si O O O Si O Si O O O Si O O O O Si O Si O O O O Si O O O O O O Si Si Si Si Si O O O O O Si O O O O O O O O O Si O O O Si Si O O O Si O Si O O Si Si O O Hf Hf O O Hf O Hf O O O O Hf Hf O Hf O Hf O O Hf O O O O O Hf O Hf O O O O Hf O O O O Hf O O Hf O O Hf Hf O O Hf O Hf Hf O Hf O O O Hf O O O Hf O O O O O O Hf Hf O O O O O O O Sn Sn Tm Sn O O O Sn Tm O Sn O O Sn O O O", "tags": "01010000111111011111110110011001001011101000011110000010000101001101001012122112212112211222111221112121111122121111221112221212122122122212122211111111111111111111111", "positions_angstrom": [[3.743, 9.258, 7.594], [7.223, 5.184, 10.919], [0.996, 9.025, 6.752], [6.296, 9.68, 15.395], [5.669, 6.847, 7.76], [3.729, 0.395, 7.807], [1.188, 6.043, 6.433], [9.689, 3.949, 6.201], [10.233, 10.059, 15.297], [2.229, 9.511, 13.002], [9.434, 6.559, 13.574], [8.703, 1.502, 9.645], [1.617, 7.831, 10.842], [1.428, 3.659, 10.919], [6.398, 7.084, 9.185], [7.797, 8.635, 13.641], [7.408, 3.259, 12.832], [0.38, 6.483, 14.399], [0.408, 4.717, 10.211], [0.768, 2.242, 10.482], [5.559, 3.255, 11.095], [1.366, 3.835, 12.495], [3.985, 4.706, 6.554], [0.558, 1.086, 12.789], [0.616, 3.929, 16.129], [5.349, 4.508, 5.628], [6.988, 3.467, 7.462], [8.297, 2.913, 10.379], [10.129, 4.895, 20.958], [10.188, 5.199, 8.867], [9.614, 4.097, 7.829], [1.411, 10.281, 10.481], [8.946, 6.193, 9.152], [3.477, 3.138, 6.793], [1.49, 6.952, 13.296], [4.702, 2.614, 8.874], [7.112, 3.618, 11.278], [8.885, 7.837, 12.707], [4.235, 2.644, 10.431], [4.295, 1.884, 7.49], [6.881, 2.002, 13.792], [2.595, 9.152, 6.444], [4.532, 5.652, 7.804], [8.241, 4.316, 5.496], [0.747, 9.041, 8.363], [2.977, 3.688, 10.433], [1.329, 8.281, 12.394], [9.321, 0.56, 10.819], [10.231, 8.728, 12.447], [8.18, 1.117, 6.458], [0.695, 7.567, 6.086], [9.844, 1.242, 8.467], [0.072, 10.287, 6.264], [0.232, 5.026, 5.615], [6.635, 7.086, 18.462], [2.716, 5.594, 6.029], [6.854, 4.629, 6.311], [5.634, 1.477, 6.677], [7.288, 1.22, 8.869], [3.775, 1.225, 11.091], [9.772, 1.103, 6.816], [0.406, 0.833, 11.182], [5.046, 8.304, 7.257], [3.22, 8.6, 8.987], [8.135, 7.527, 11.293], [7.657, 6.509, 10.113], [6.85, 6.189, 6.82], [1.741, 8.925, 9.653], [0.929, 5.877, 8.044], [10.278, 2.436, 6.017], [6.222, 8.503, 14.188], [7.044, 1.832, 7.372], [4.928, 9.984, 18.967], [3.052, 3.066, 22.491], [3.806, 1.294, 19.126], [1.803, 6.558, 24.078], [5.906, 4.812, 24.501], [7.081, 8.116, 20.715], [0.732, 9.885, 20.319], [0.656, 4.809, 24.504], [1.804, 3.06, 24.077], [9.74, 3.076, 19.075], [8.301, 3.06, 22.492], [4.793, 1.317, 20.875], [9.453, 6.408, 18.822], [9.715, 8.308, 22.973], [7.053, 3.061, 24.078], [2.444, 10.298, 19.35], [0.668, 3.239, 20.414], [0.659, 8.309, 24.498], [4.466, 8.312, 22.973], [5.58, 10.062, 22.688], [4.387, 4.592, 16.856], [5.829, 3.164, 16.958], [5.086, 8.915, 13.105], [0.658, 1.311, 24.5], [8.3, 6.563, 22.491], [7.714, 9.954, 19.15], [1.801, 5.062, 19.857], [3.377, 8.398, 19.14], [3.099, 4.814, 24.45], [5.817, 6.5, 20.317], [0.329, 6.557, 22.688], [7.238, 2.873, 18.538], [1.304, 7.888, 18.455], [9.811, 8.369, 20.635], [6.233, 10.013, 20.522], [10.313, 10.313, 18.568], [0.331, 3.061, 22.687], [3.05, 10.06, 22.49], [6.987, 4.87, 16.951], [9.716, 4.808, 22.974], [9.63, 4.096, 16.689], [4.909, 4.765, 20.99], [8.674, 1.251, 18.929], [8.208, 1.152, 14.2], [8.35, 1.314, 24.449], [1.802, 10.059, 24.075], [1.404, 0.563, 14.627], [8.16, 1.118, 17.048], [3.437, 0.746, 14.46], [9.716, 1.311, 22.974], [5.908, 1.31, 24.503], [7.052, 6.561, 24.076], [6.255, 3.214, 20.45], [3.1, 8.311, 24.448], [0.579, 6.66, 20.186], [3.1, 1.312, 24.443], [4.626, 8.27, 20.825], [8.347, 4.812, 24.446], [4.466, 4.812, 22.974], [7.279, 1.382, 20.541], [8.351, 8.311, 24.45], [8.3, 10.062, 22.492], [8.472, 4.624, 18.248], [5.579, 3.061, 22.689], [3.05, 6.561, 22.491], [5.908, 8.313, 24.5], [0.61, 4.909, 14.774], [0.327, 10.06, 22.688], [0.829, 2.463, 15.289], [4.468, 1.311, 22.972], [7.054, 10.061, 24.079], [5.579, 6.563, 22.686], [4.141, 6.347, 18.988], [4.006, 8.247, 17.187], [2.02, 10.043, 16.305], [5.897, 7.126, 14.886], [7.251, 4.94, 20.052], [0.515, 7.34, 15.714], [8.266, 10.265, 15.664], [3.186, 4.509, 18.524], [4.236, 10.135, 16.239], [0.413, 8.905, 16.941], [6.164, 2.595, 15.11], [1.857, 8.151, 20.761], [4.487, 1.469, 17.224], [10.181, 3.192, 13.439], [5.388, 6.532, 16.825], [2.278, 2.621, 19.326], [8.31, 8.082, 18.984], [10.394, 1.26, 20.835], [8.837, 8.636, 17.014], [4.196, 0.146, 12.716], [4.805, 3.234, 18.991], [5.92, 1.092, 12.891], [1.741, 4.298, 17.159]]}, "structure_after_r2SCAN": {"cell_angstrom": [10.5, 10.5, 30.0], "elements": "Si O Si O Si O Si Si O O O Si O Si O O O Si O O O O Si O Si O O O O Si O O O O O O Si Si Si Si Si O O O O O Si O O O O O O O O O Si O O O Si Si O O O Si O Si O O Si Si O O Hf Hf O O Hf O Hf O O O O Hf Hf O Hf O Hf O O Hf O O O O O Hf O Hf O O O O Hf O O O O Hf O O Hf O O Hf Hf O O Hf O Hf Hf O Hf O O O Hf O O O Hf O O O O O O Hf Hf O O O O O O O Sn Sn Tm Sn O O O Sn Tm O Sn O O Sn O O O", "tags": "01010000111111011111110110011001001011101000011110000010000101001101001012122112212112211222111221112121111122121111221112221212122122122212122211111111111111111111111", "positions_angstrom": [[3.743, 9.258, 7.594], [7.251, 5.201, 10.855], [0.996, 9.025, 6.752], [6.373, 9.706, 15.226], [5.669, 6.847, 7.76], [3.729, 0.395, 7.807], [1.188, 6.043, 6.433], [9.689, 3.949, 6.201], [10.26, 9.851, 15.178], [2.029, 9.091, 13.148], [9.217, 6.366, 13.418], [8.711, 1.473, 9.626], [1.601, 7.664, 10.766], [1.391, 3.548, 10.892], [6.398, 7.084, 9.185], [7.888, 8.624, 13.635], [7.764, 3.438, 12.781], [0.151, 6.168, 14.226], [0.437, 4.626, 10.156], [0.916, 2.094, 10.379], [5.683, 3.249, 11.142], [0.989, 3.663, 12.434], [3.985, 4.706, 6.554], [0.564, 0.958, 12.732], [0.526, 3.677, 16.075], [5.349, 4.508, 5.628], [6.988, 3.467, 7.462], [8.384, 2.907, 10.34], [10.008, 4.657, 20.74], [10.188, 5.199, 8.867], [9.614, 4.097, 7.829], [1.476, 10.146, 10.546], [8.946, 6.193, 9.152], [3.477, 3.138, 6.793], [1.268, 6.515, 13.077], [4.702, 2.614, 8.874], [7.243, 3.664, 11.236], [8.819, 7.731, 12.631], [4.328, 2.677, 10.46], [4.295, 1.884, 7.49], [7.22, 2.181, 13.744], [2.595, 9.152, 6.444], [4.532, 5.652, 7.804], [8.241, 4.316, 5.496], [0.747, 9.041, 8.363], [3.007, 3.638, 10.645], [1.224, 7.956, 12.343], [9.348, 0.527, 10.791], [10.179, 8.521, 12.309], [8.18, 1.117, 6.458], [0.695, 7.567, 6.086], [9.844, 1.242, 8.467], [0.072, 10.287, 6.264], [0.232, 5.026, 5.615], [6.575, 6.863, 18.32], [2.716, 5.594, 6.029], [6.854, 4.629, 6.311], [5.634, 1.477, 6.677], [7.288, 1.22, 8.869], [4.008, 1.227, 11.149], [9.772, 1.103, 6.816], [0.451, 0.731, 11.11], [5.046, 8.304, 7.257], [3.22, 8.6, 8.987], [7.998, 7.587, 11.242], [7.648, 6.535, 10.073], [6.85, 6.189, 6.82], [1.744, 8.826, 9.649], [0.929, 5.877, 8.044], [10.278, 2.436, 6.017], [6.287, 8.479, 14.074], [7.044, 1.832, 7.372], [4.807, 9.777, 18.634], [2.864, 2.829, 22.281], [3.666, 1.085, 18.907], [1.616, 6.321, 23.868], [5.719, 4.576, 24.292], [6.966, 7.933, 20.553], [0.663, 9.656, 20.217], [0.469, 4.572, 24.294], [1.616, 2.823, 23.868], [9.63, 2.831, 18.965], [8.114, 2.823, 22.282], [4.64, 1.056, 20.647], [9.37, 6.192, 18.652], [9.527, 8.071, 22.764], [6.866, 2.824, 23.868], [2.342, 10.058, 19.178], [0.582, 3.013, 20.273], [0.471, 8.072, 24.288], [4.278, 8.075, 22.763], [5.393, 9.825, 22.478], [4.334, 4.344, 16.687], [5.774, 2.949, 16.858], [5.293, 8.977, 12.877], [0.471, 1.074, 24.291], [8.113, 6.326, 22.281], [7.551, 9.728, 18.873], [1.713, 4.812, 19.688], [3.264, 8.134, 18.951], [2.912, 4.577, 24.24], [5.726, 6.271, 20.18], [0.142, 6.32, 22.478], [7.146, 2.612, 18.423], [1.314, 7.48, 18.208], [9.703, 8.142, 20.432], [6.084, 9.782, 20.312], [10.243, 9.975, 18.408], [0.144, 2.824, 22.477], [2.862, 9.823, 22.28], [6.939, 4.64, 16.842], [9.528, 4.572, 22.765], [9.557, 3.753, 16.648], [4.788, 4.531, 20.79], [8.591, 1.018, 18.854], [8.686, 1.59, 14.199], [8.163, 1.077, 24.239], [1.614, 9.822, 23.865], [1.593, 0.06, 14.459], [8.157, 0.991, 16.872], [3.603, 0.514, 14.306], [9.528, 1.074, 22.764], [5.72, 1.074, 24.293], [6.864, 6.324, 23.867], [6.138, 2.979, 20.336], [2.913, 8.074, 24.238], [0.491, 6.404, 20.031], [2.912, 1.075, 24.233], [4.51, 8.079, 20.595], [8.16, 4.575, 24.236], [4.278, 4.575, 22.764], [7.161, 1.113, 20.388], [8.163, 8.074, 24.24], [8.112, 9.825, 22.282], [8.39, 4.396, 18.194], [5.392, 2.824, 22.479], [2.863, 6.324, 22.281], [5.721, 8.076, 24.29], [0.196, 4.564, 14.629], [0.14, 9.823, 22.478], [0.858, 2.231, 15.209], [4.28, 1.074, 22.762], [6.866, 9.824, 23.869], [5.392, 6.326, 22.476], [4.082, 6.092, 18.815], [3.967, 7.927, 17.022], [2.082, 9.748, 16.206], [5.866, 7.137, 14.766], [7.141, 4.701, 19.913], [0.401, 7.06, 15.496], [8.361, 9.975, 15.732], [3.114, 4.297, 18.362], [4.362, 9.828, 16.292], [0.42, 8.586, 16.824], [6.234, 2.542, 14.922], [1.735, 7.926, 20.556], [4.416, 1.307, 17.018], [10.244, 2.71, 13.587], [5.351, 6.272, 16.679], [2.139, 2.405, 19.076], [8.232, 7.868, 18.883], [10.229, 1.016, 20.615], [8.812, 8.343, 16.852], [4.766, 0.358, 12.736], [4.709, 3.012, 18.826], [6.567, 1.096, 12.728], [1.706, 4.238, 16.914]]}, "notes_on_the_results": {"known_limit": "Where our DFT code holds a lanthanide's 4f shell in the core, it uses pslibrary's PAW files with an added f projector. That projector was set by agreement with VASP, so a repeat in VASP isn't wholly independent. "}, "run_times": ["melt and quench of 2 cells with the learned potential PET-MAD, 64 runs (167 atoms): 2,134 to 5,450 s each on 4 vCPUs (AMD EPYC, Intel Xeon).", "r²SCAN relaxation in our DFT code, 127 runs (167 atoms): 148 to 1,973 s each on 16 vCPUs (AMD EPYC, Intel Xeon).", "HSE06 single point in our DFT code, 4 runs (167 atoms): 492 to 807 s each on 16 vCPUs (AMD EPYC)."]}